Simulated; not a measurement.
{"formula": "LiAlS2", "space_group": "Pna2_1", "property": "electric field gradients and quadrupole couplings", "method": {"name": "r²SCAN", "program": "dft", "known_error": "In our tests on 74 crystals, 83 quadrupole couplings of various elements lay typically 10% from the measured ones, and within 25% four times in five, though small ones can be far off."}, "notes": ["The gradients are for atoms at rest. Vzz is the tensor's principal value of largest size. A coupling is the size of eQVzz/h, for the isotope's tabulated quadrupole moment Q (Stone, IAEA, INDC(NDS)-0833, 2021). A site's number counts its element's sites in the structure's order.", "The remaining notes are on the crystal's structure and ground state.", "The gap in r²SCAN is typically 20 to 30% too narrow, by our tests."], "caution": "Some of these results are doubtful; see the notes after them.", "structure": {"cell": {"a": 6.509, "b": 7.871, "c": 6.21}, "sites": [["Li", "4a", 0.0846, 0.1225, 0], ["Al", "4a", 0.0737, 0.626, 0.0046], ["S", "4a", 0.0639, 0.6134, 0.3687], ["S", "4a", 0.0957, 0.1392, 0.3933]], "relaxed_in": "r²SCAN", "starting_structure": "a calculated one from the Materials Project"}, "values": {"sites": {"Li": {"Vzz_1e21_V_per_m2": 0.031, "asymmetry": 0.72, "isotope": "7Li", "quadrupole_coupling_size_MHz": 0.03, "highest_NQR_line_MHz": 0.016}, "Al": {"Vzz_1e21_V_per_m2": -0.168, "asymmetry": 0.43, "Vzz_axis": "at 64° to its shortest bond (to S)", "isotope": "27Al", "quadrupole_coupling_size_MHz": 0.596, "highest_NQR_line_MHz": 0.173}, "S1": {"Vzz_1e21_V_per_m2": 6.71, "asymmetry": 0.95, "isotope": "33S", "quadrupole_coupling_size_MHz": 11.3, "highest_NQR_line_MHz": 6.42}, "S2": {"Vzz_1e21_V_per_m2": 6.36, "asymmetry": 0.99, "isotope": "33S", "quadrupole_coupling_size_MHz": 10.7, "highest_NQR_line_MHz": 6.15}}}, "ground_state": {"method": "r²SCAN", "program": "dft", "energy_above_hull_meV_per_atom": 0, "magnetic_order": "none"}, "notes_on_the_results": {"notes": ["By Löwdin's projections, Al's p orbital along the axis of Vzz holds 0.54 electrons, and the two across it 0.52 each on average. These counts move charge from anions to cations, so they compare only between sites with like neighbours, and to about 0.03 electron. In our tests an imbalance of under 0.2 electron followed the gradient poorly.", "Where the asymmetry is near 1, Vzz's sign and axis say little."]}, "run_times": {"this_property": ["r²SCAN single point with electric field gradients (16 atoms, 120 k-points): 11 s on 4 vCPUs (Intel Xeon).", "r²SCAN single point (16 atoms, 120 k-points): 23 s on 4 vCPUs (Intel Xeon).", "Together these used 2.3 vCPU-minutes."]}}